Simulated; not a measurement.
{"property": "XPS core-level shifts at a defect", "host": "diamond", "formula": "C", "space_group": "Fd-3m", "defect": "N on a site of C", "symbol": "N_C(+1)", "charge": 1, "series": ["Core-level shifts of the host's atoms around a guest on a site of C in diamond"], "method": "Every value is calculated by DFT, and not measured, in the plane-wave PAW program VASP 6.6.1. The cell has 216 sites, on a lattice from r²SCAN in our DFT code, with one mean-value k-point, a cutoff of 410 eV and the PAW files C and N. The start is the lowest state of this charge in an earlier search of many sites, shapes and spins, in r²SCAN and HSE06. Its relaxation is in the meta-GGA r²SCAN, as a closed shell. That state's bonds, charges and core levels are used to choose at most three atoms, within 5.5 Å of the defect. On that structure, r²SCAN, the screened hybrid HSE06 and the GGA PBEsol give each one's binding energy as the difference of two total energies (ΔSCF), without and with a whole core hole. Its electron leaves the cell, the valence electrons relax, and the atoms and the other core electrons are held. The hole has no spin, and there is no spin–orbit coupling. Such an energy holds a constant of the PAW file, so only its shift is given, from a reference in the same supercell. Our own code aligns each cell with the perfect one by its far atoms' core levels, and takes out the potential of a charged defect's images, as Kumagai and Oba's point charges (Phys. Rev. B 89, 195205) in the crystal's calculated static permittivity. The warm-ups start from neutral atoms' density, which in a charged cell draws a harmless warning from VASP's mixer (BRMIX).", "definitions": "A positive shift is to a higher binding energy. It's that between two peaks of one sample, with one Fermi level, in the limit of few defects. A defect that moves the Fermi level also moves all the peaks together, which isn't counted. A charged defect's own potential is counted, with no screening by free carriers or by a nearby defect of the other sign. The initial-state part is from the Kohn–Sham core level in the ground state, and the screening part is the rest, which is negative where the electrons screen the hole better than at the reference. The final state is the one that an SCF with a closed shell reached, and there are no satellites, widths or intensities. Few atoms lie beside a dilute defect, so a shift doesn't show that its peak could be seen. A small v is a vacancy.", "lab_check": "This method missed its lab check, whose mark was a mean miss of 25%. On 36 shifts of a host's atom with one or two known bonds changed, r²SCAN's mean miss was 0.63 eV, or 56% of the measured shifts' mean size (59% in HSE06 and 52% in PBEsol). Of the 34 that were measured at 0.3 eV or more, it gave 33 the right sign and 1 almost no shift, but it gave the smaller shift of Si–H in silicon the wrong sign. All are lines of O, C, Si, Ge or As, so no metal's line was checked, and none was measured at a lone defect in a bulk crystal. They are of the same bond at a surface, at an interface or in a film, where its strain, screening and charge differ. Our shift was too large in 13 of the 14 where our defect was charged (mostly O–H), and too small in 15 of the 22 where it was neutral. On 6 shifts between two forms of a guest, mostly in heavily doped or implanted samples, r²SCAN's mean miss was 2.55 eV (89%), with every sign right. Most of that miss is from two shifts in SiO₂ between forms of opposite charge, which it made about 2.5 times too large.", "known_error": "In our tests in r²SCAN, a cell about twice as large moved 35 shifts at 16 charged defects by a mean 0.02 eV (1.5% of their mean size) and at most 0.08, and 12 shifts at 6 neutral ones by a mean 0.04 eV (6%) and at most 0.15, at a deep defect in silicon. A cutoff of 600 eV with harder PAW files for the light elements moved 20 shifts by a mean 0.01 eV (0.7%). Like atoms' core levels in the perfect cells differ by up to 0.04 eV, and mostly by under 0.01, so a shift of under 0.1 eV means little. Searching 61 defects again, with three times the random moves, found a lower state at 7 of their 183 stable charges (4%).", "notes": ["N's own line isn't given, as this defect is the reference for N's other forms in this crystal.", "With one k-point, atoms that should be alike beside a deep defect in silicon can differ in their places and shifts, and the most shifted of them is the one given. This host has shown the same error."], "lines": [{"line": "C 1s", "atom": "C3", "which": "the C whose bonds the defect changes most, or one of several such, which is on or near a site of its own, 1.6 Å from the nearest part of the defect", "neighbours_in_r²SCAN": "3 C at 1.54 Å and 1 N at 1.56 Å", "against": "the line of C in the perfect crystal", "shift_eV": {"r²SCAN": 2.18, "HSE06": 2.26, "PBEsol": 2.14}, "agreement_between_methods": "The three methods agree on the sign. They span 0.12 eV, or 5% of their mean size.", "parts_in_r²SCAN_eV": {"initial_state": 2.23, "screening": -0.05}, "alignment_and_images_included_in_r²SCAN_eV": 0.63, "reference_sites_in_r²SCAN": [{"neighbours": "4 C at 1.54 Å"}]}], "structure_in_r²SCAN": {"shape": "One N lies on a 4-fold site of C, with 4 C at 1.56 Å.", "largest_force_eV_per_Å": 0.02, "triplet_above_the_closed_shell_at_this_structure_and_k_point_eV": 4.47, "nearest_and_most_shifted_atoms": {"columns": "atom, x, y and z (Å from the defect's middle), and initial-state shift (eV; C 1s) from its own site in the perfect crystal, or for one of the defect's own atoms from its reference", "rows": ["N1 0.000 0.000 0.000 –", "C2 -0.899 -0.899 0.899 +2.23", "C3 -0.899 0.899 -0.899 +2.23", "C4 0.899 0.899 0.899 +2.22", "C5 0.899 -0.899 -0.899 +2.22", "C6 -0.007 -1.778 -1.778 +0.97", "C7 1.779 -1.778 0.007 +0.97", "C8 -1.779 -0.006 -1.778 +0.97", "C9 1.779 0.007 -1.778 +0.97", "C10 -1.779 -1.778 -0.006 +0.97", "C11 1.779 1.779 -0.006 +0.97", "C12 1.779 -0.006 1.779 +0.97", "C13 0.006 -1.778 1.779 +0.97", "C14 0.006 1.779 -1.778 +0.97", "C15 -1.779 1.779 0.007 +0.97", "C16 -0.007 1.779 1.779 +0.97", "C17 -1.779 0.007 1.779 +0.97"]}, "primitive_cell_Å": ["0.0000 1.7799 -1.7799", "-1.7799 -1.7799 0.0000", "0.0000 1.7799 1.7799"], "supercell_matrix": [[-3, 0, 3], [-3, 0, -3], [-3, -6, -3]], "nearest_image_Å": 10.7}, "run_times": ["r²SCAN relaxation in VASP, with core levels and a triplet's single point (216 atoms): 276 s on 16 vCPUs (AMD EPYC).", "r²SCAN relaxation of the perfect cell in VASP, with core levels and Bader charges (216 atoms): 156 s on 16 vCPUs (AMD EPYC).", "r²SCAN single point in VASP, and its Bader charges in critic2 (216 atoms): 141 s on 16 vCPUs (AMD EPYC).", "r²SCAN single points without a core hole and with each, in VASP, from a semilocal warm-up, 2 runs (216 atoms): 201 to 378 s each on 16 vCPUs (AMD EPYC).", "HSE06 single point without a core hole, in VASP, from a semilocal warm-up, 2 runs (216 atoms): 385 to 394 s each on 16 vCPUs (AMD EPYC).", "HSE06 single point with a core hole, in VASP, from a semilocal warm-up, 2 runs (216 atoms): 319 to 337 s each on 16 vCPUs (AMD EPYC).", "PBEsol single points without a core hole and with each, in VASP, from a semilocal warm-up, 2 runs (216 atoms): 132 to 156 s each on 16 vCPUs (AMD EPYC).", "PBEsol single point without a core hole, in VASP, from a semilocal warm-up (216 atoms): 80 s on 16 vCPUs (AMD EPYC)."]}